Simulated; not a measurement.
{"material": "amorphous SiO₂/largely crystalline HfO₂ with an oxide layer of 50% Ce and 50% Dy", "family": "dipole layers between amorphous silica and largely crystalline hafnia", "design": {"dopant": "Ce", "codopant": "Dy", "share": 50}, "added_cations_1e14_per_cm2": {"Ce": 3.63, "Dy": 3.63}, "method": "Learned potentials made this structure. NEP89 quenched the two films, and PET-MAD relaxed them, and then, with every mass set to 25 u, melted the middle of the stack at 5000 K, held it at 3200 K for 4.5 ps, cooled it to 1400 K in 9 ps and then to 100 K, and relaxed it. r²SCAN in our DFT code at 500 eV (PAW, Γ point, dipole correction) then relaxed it for up to 12 steps, towards 0.12 eV/Å. Atoms tagged 0 stayed where the potentials put them, and those tagged 2 moved as one body. The undoped stacks' and crystalline oxides' values were calculated beforehand in our DFT code, with the same PAW files. A threshold shift is the vacuum step of a blank, which is the same stack with a layer of HfO₂, less this stack's. The learned potential is poor for open 4f shells, so it melted Y in place of Dy, and only the DFT relaxation tells the two apart. There Dy is trivalent, with its 4f electrons held in the core, so their levels are left out of the gap.", "check_against_measurements": "This method missed its check: for six elements, differences between mean shifts were 0.32 V off, where 0.25 was allowed and predicting no change gives 0.44. That supports a large change's direction, and not its size. The other quantities are unchecked. No measured shift was compared for Ce. Measured with Dy alone, in other stacks: about −0.25 V from a 1 nm cap, of which an unknown share reached the interface (Van Elshocht et al., Journal of Vacuum Science and Technology B 27, 209, 2009).", "limits": "There is no silicon channel, gate metal or fixed charge, and the layer was put at the interface by hand. The potentials have no explicit long-range electrostatics. PET-MAD's energies favour large dipoles more than r²SCAN's do, so it probably exaggerates differences between layers. The slab's free faces can set its gap. The melt's height is fixed by an assumed volume for each oxide, which the added thickness mostly repeats.", "note": "This is one small glass. Its step scatters from glass to glass by 0.6 to 1.2 V, depending on the layer, so only the mean of many is a prediction. A state's shares are as our DFT code divides it among the atoms, and another division would give other shares.", "caution": "Some of these results are doubtful; see the notes after them.", "zero_of_the_shifts": "The blank only adds HfO₂ to HfO₂, which should shift nothing, yet its vacuum step lies 0.26 ± 0.05 V from that of the stack with no layer, for an unknown cause. So the zero of these shifts is unsure by about that much, and those from the blank were mostly more negative than the measured ones.", "threshold_shift_of_all_cells_V": {"mean": -0.493, "standard_error": 0.064, "cells": 121, "mean_from_the_stack_with_no_layer": -0.224}, "r2SCAN": {"vacuum_step_hafnia_less_silica_eV": -1.261, "slab_gap_eV": 1.702, "highest_filled_state_shares": {"O": 0.91, "Si": 0.01, "Hf": 0.01, "Dy": 0.01, "Ce": 0.06}, "lowest_empty_state_shares": {"O": 0.04, "Si": 0.0, "Hf": 0.0, "Dy": 0.0, "Ce": 0.96}, "threshold_shift_V": 0.465, "largest_force_left_eV_per_angstrom": 0.103, "dopants": {"Ce": {"effective_coordination_number": 5.2, "oxygen_bond_angstrom": 2.25, "share_of_its_oxygens_on_Si": 0.24, "share_of_its_oxygens_on_Hf": 0.67}, "Dy": {"effective_coordination_number": 5.23, "oxygen_bond_angstrom": 2.27, "share_of_its_oxygens_on_Si": 0.44, "share_of_its_oxygens_on_Hf": 0.5}}, "Si_O_Si_bridges": 43, "oxygens_on_one_Si": 10, "O_O_bonds": 0}, "structure_from_the_learned_potentials": {"cell_angstrom": [10.5, 10.5, 29.0], "elements": "O Si O O Si O O O Si O O O Si Si O O Si O O Si Si Si O O O O O O O Si Si O O Si O Si Si O Si O O O O O O O Si O O Si O Si O Si O Si O O O Si O O O Si O O Si Si O O O O O O Hf O O Hf O Hf O Hf O O Hf O O O O O O Hf O O Hf Hf O O Hf O Hf O O O O O O Hf Hf Hf O Hf O Hf Hf O Hf O O O O Hf O O O Hf Hf O O Hf O O O Hf O O Hf O O O Hf O O O O O O Dy Dy O Dy O O O O Ce O O Ce O Ce Dy O O Ce O", "tags": "1110100111100111100000000110110111001101000010001111101001101001000010112221222212112121221121211111221121111122211211221122122112221211122212211111111111111111111111", "positions_angstrom": [[1.951, 9.406, 11.372], [9.448, 8.02, 13.476], [6.023, 6.213, 8.97], [5.727, 4.44, 7.197], [4.593, 6.999, 11.663], [9.86, 3.636, 5.798], [4.069, 10.345, 7.536], [9.916, 8.775, 14.793], [1.957, 2.798, 10.095], [6.785, 3.734, 9.461], [2.008, 2.378, 19.147], [3.89, 1.062, 5.194], [5.192, 7.603, 5.982], [5.77, 0.9, 11.093], [1.407, 4.279, 9.545], [3.268, 5.738, 8.886], [1.667, 5.843, 9.102], [2.062, 2.992, 5.546], [9.553, 6.292, 5.956], [6.739, 4.906, 8.355], [4.602, 10.347, 5.991], [10.162, 10.208, 6.423], [0.714, 2.523, 7.734], [4.682, 3.587, 5.109], [3.867, 2.398, 7.452], [10.072, 9.219, 10.077], [2.51, 3.173, 11.566], [0.279, 1.008, 5.626], [8.892, 2.205, 9.215], [8.717, 8.792, 9.229], [3.622, 2.554, 5.832], [1.233, 7.016, 10.174], [4.546, 1.452, 12.07], [7.009, 8.599, 11.78], [6.201, 0.14, 6.158], [4.479, 6.776, 8.825], [0.752, 8.425, 10.924], [0.693, 1.758, 10.116], [4.22, 1.172, 8.478], [3.091, 1.749, 9.539], [7.399, 4.626, 5.221], [4.439, 8.884, 5.284], [8.222, 4.952, 7.668], [5.248, 6.187, 5.187], [5.426, 0.859, 9.5], [1.017, 6.368, 7.663], [5.783, 4.693, 5.605], [9.318, 7.638, 8.291], [6.616, 1.902, 16.819], [10.232, 5.403, 14.658], [4.29, 5.463, 11.89], [3.36, 2.425, 12.703], [1.247, 5.038, 14.222], [8.778, 4.847, 6.122], [3.704, 7.719, 12.861], [7.301, 9.563, 6.661], [8.658, 9.953, 5.882], [10.176, 6.085, 16.089], [6.161, 7.266, 12.099], [10.303, 7.266, 7.047], [7.125, 1.739, 11.172], [10.142, 0.188, 7.978], [4.367, 7.405, 7.352], [7.91, 2.932, 10.339], [7.586, 9.566, 8.264], [0.325, 8.695, 6.393], [10.347, 1.604, 8.745], [0.586, 2.57, 6.118], [8.416, 3.925, 11.478], [6.732, 8.081, 6.259], [7.736, 8.295, 10.395], [4.352, 7.678, 10.183], [8.762, 9.355, 21.876], [5.262, 6.632, 22.075], [1.763, 8.106, 23.461], [3.551, 0.003, 20.203], [3.504, 1.711, 23.885], [0.009, 0.27, 22.355], [5.256, 4.103, 21.879], [0.009, 5.519, 22.362], [5.051, 2.389, 18.979], [5.264, 8.106, 23.466], [6.961, 8.234, 19.135], [7.134, 3.049, 20.157], [7.01, 0.268, 22.362], [3.499, 2.056, 16.54], [7.008, 1.708, 23.89], [6.96, 0.118, 20.188], [0.012, 9.402, 23.828], [1.76, 6.632, 22.073], [4.954, 10.17, 17.847], [8.623, 4.421, 19.639], [1.759, 1.382, 22.069], [6.952, 2.953, 14.492], [8.756, 2.855, 23.466], [1.742, 9.237, 19.743], [3.532, 5.078, 20.142], [8.483, 0.73, 15.378], [8.523, 2.741, 15.984], [3.696, 7.947, 19.264], [1.757, 2.854, 23.462], [7.016, 9.402, 23.838], [9.337, 4.037, 14.574], [2.352, 1.465, 13.561], [3.512, 6.962, 23.885], [0.01, 10.273, 20.187], [6.95, 5.493, 20.246], [5.423, 4.206, 19.816], [7.114, 1.661, 18.757], [3.444, 6.214, 17.733], [0.009, 1.707, 23.886], [3.51, 5.519, 22.36], [8.761, 6.632, 22.074], [3.375, 9.105, 16.53], [1.751, 4.16, 19.785], [8.759, 1.385, 22.073], [0.216, 6.82, 17.864], [9.204, 6.383, 13.72], [3.514, 9.404, 23.837], [0.014, 6.96, 23.889], [0.884, 7.533, 19.662], [8.706, 9.388, 19.471], [5.268, 9.353, 21.88], [5.26, 1.381, 22.076], [9.869, 8.702, 17.885], [8.763, 8.106, 23.463], [7.009, 5.518, 22.363], [2.152, 10.178, 17.896], [5.657, 5.374, 14.538], [3.509, 0.268, 22.359], [7.0, 4.15, 23.84], [1.766, 9.353, 21.876], [4.575, 9.828, 14.971], [5.256, 2.856, 23.465], [8.703, 2.966, 18.178], [10.467, 4.875, 20.287], [3.453, 1.295, 18.36], [8.751, 4.105, 21.882], [7.014, 6.958, 23.891], [1.757, 4.103, 21.879], [5.223, 9.146, 19.661], [0.002, 4.15, 23.836], [3.505, 4.153, 23.837], [7.389, 4.583, 16.507], [0.073, 7.978, 12.333], [8.079, 8.75, 12.974], [3.795, 3.448, 13.87], [7.492, 4.677, 13.296], [6.526, 10.293, 15.916], [5.252, 5.199, 18.05], [1.936, 3.011, 15.38], [2.049, 7.563, 17.001], [6.017, 9.901, 11.711], [0.091, 2.032, 16.125], [4.618, 7.486, 16.665], [5.396, 3.725, 15.857], [3.357, 4.904, 16.115], [1.616, 5.242, 18.139], [3.021, 9.812, 13.263], [8.378, 0.206, 18.048], [7.001, 6.66, 17.176], [3.477, 5.688, 13.937], [1.99, 9.567, 15.086], [8.888, 6.042, 18.457], [10.224, 10.29, 16.232], [7.352, 8.318, 16.187]]}, "structure_after_r2SCAN": {"cell_angstrom": [10.5, 10.5, 29.0], "elements": "O Si O O Si O O O Si O O O Si Si O O Si O O Si Si Si O O O O O O O Si Si O O Si O Si Si O Si O O O O O O O Si O O Si O Si O Si O Si O O O Si O O O Si O O Si Si O O O O O O Hf O O Hf O Hf O Hf O O Hf O O O O O O Hf O O Hf Hf O O Hf O Hf O O O O O O Hf Hf Hf O Hf O Hf Hf O Hf O O O O Hf O O O Hf Hf O O Hf O O O Hf O O Hf O O O Hf O O O O O O Dy Dy O Dy O O O O Ce O O Ce O Ce Dy O O Ce O", "tags": "1110100111100111100000000110110111001101000010001111101001101001000010112221222212112121221121211111221121111122211211221122122112221211122212211111111111111111111111", "positions_angstrom": [[1.925, 9.346, 11.342], [9.487, 7.766, 13.423], [6.026, 6.217, 8.967], [5.727, 4.44, 7.197], [4.568, 6.902, 11.638], [9.86, 3.636, 5.798], [4.069, 10.345, 7.536], [10.056, 8.432, 14.743], [1.956, 2.778, 10.081], [6.77, 3.72, 9.443], [2.189, 1.984, 18.961], [3.89, 1.062, 5.194], [5.192, 7.603, 5.982], [5.828, 0.838, 11.051], [1.428, 4.262, 9.54], [3.282, 5.719, 8.855], [1.682, 5.821, 9.076], [2.062, 2.992, 5.546], [9.553, 6.292, 5.956], [6.739, 4.906, 8.355], [4.602, 10.347, 5.991], [10.162, 10.208, 6.423], [0.714, 2.523, 7.734], [4.682, 3.587, 5.109], [3.867, 2.398, 7.452], [10.052, 9.223, 10.074], [2.539, 3.104, 11.549], [0.279, 1.008, 5.626], [8.865, 2.166, 9.146], [8.705, 8.774, 9.227], [3.622, 2.554, 5.832], [1.249, 7.001, 10.122], [4.552, 1.292, 11.995], [7.042, 8.493, 11.773], [6.201, 0.14, 6.158], [4.479, 6.776, 8.825], [0.728, 8.374, 10.873], [0.67, 1.767, 10.122], [4.22, 1.172, 8.478], [3.067, 1.7, 9.521], [7.399, 4.626, 5.221], [4.439, 8.884, 5.284], [8.222, 4.952, 7.668], [5.248, 6.187, 5.187], [5.446, 0.839, 9.471], [1.017, 6.368, 7.663], [5.783, 4.693, 5.605], [9.318, 7.638, 8.291], [6.785, 1.507, 16.63], [10.383, 5.118, 14.504], [4.332, 5.354, 11.833], [3.391, 2.287, 12.625], [1.42, 4.826, 14.116], [8.778, 4.847, 6.122], [3.648, 7.558, 12.843], [7.301, 9.563, 6.661], [8.658, 9.953, 5.882], [10.258, 5.728, 15.963], [6.108, 7.235, 12.09], [10.303, 7.266, 7.047], [7.126, 1.758, 11.155], [10.142, 0.188, 7.978], [4.367, 7.405, 7.352], [7.921, 2.912, 10.273], [7.586, 9.566, 8.264], [0.325, 8.695, 6.393], [10.347, 1.604, 8.745], [0.586, 2.57, 6.118], [8.527, 3.891, 11.361], [6.732, 8.081, 6.259], [7.757, 8.194, 10.382], [4.322, 7.654, 10.191], [8.936, 8.915, 21.686], [5.437, 6.192, 21.885], [1.938, 7.666, 23.271], [3.732, -0.406, 20.014], [3.679, 1.271, 23.695], [0.184, -0.17, 22.165], [5.43, 3.663, 21.688], [0.184, 5.079, 22.172], [5.221, 2.003, 18.768], [5.439, 7.666, 23.275], [7.124, 7.832, 18.938], [7.294, 2.635, 19.969], [7.185, -0.172, 22.172], [3.631, 1.703, 16.366], [7.183, 1.268, 23.7], [7.116, -0.291, 19.997], [0.187, 8.962, 23.638], [1.935, 6.192, 21.883], [5.125, 9.772, 17.642], [8.792, 4.005, 19.464], [1.934, 0.942, 21.879], [7.128, 2.594, 14.318], [8.931, 2.415, 23.276], [1.911, 8.836, 19.57], [3.702, 4.678, 19.943], [8.687, 0.368, 15.239], [8.705, 2.386, 15.802], [3.907, 7.551, 19.026], [1.931, 2.414, 23.272], [7.19, 8.962, 23.648], [9.541, 3.718, 14.396], [2.385, 1.334, 13.49], [3.686, 6.522, 23.695], [0.184, 9.859, 20.002], [7.116, 5.074, 20.057], [5.588, 3.806, 19.621], [7.288, 1.261, 18.562], [3.608, 5.846, 17.584], [0.183, 1.267, 23.696], [3.685, 5.079, 22.17], [8.936, 6.193, 21.884], [3.528, 8.731, 16.363], [1.924, 3.758, 19.601], [8.934, 0.945, 21.883], [0.379, 6.415, 17.728], [9.315, 6.109, 13.614], [3.689, 8.964, 23.646], [0.188, 6.52, 23.699], [1.094, 7.11, 19.512], [8.868, 8.976, 19.302], [5.442, 8.913, 21.69], [5.435, 0.941, 21.886], [10.024, 8.284, 17.752], [8.938, 7.666, 23.273], [7.184, 5.078, 22.173], [2.315, 9.8, 17.739], [5.836, 5.064, 14.466], [3.684, -0.172, 22.169], [7.174, 3.71, 23.649], [1.941, 8.913, 21.685], [4.695, 9.536, 14.818], [5.431, 2.416, 23.274], [8.862, 2.573, 17.991], [10.64, 4.456, 20.094], [3.623, 0.909, 18.166], [8.925, 3.665, 21.691], [7.188, 6.518, 23.7], [1.931, 3.663, 21.689], [5.409, 8.765, 19.477], [0.176, 3.71, 23.646], [3.68, 3.713, 23.646], [7.598, 4.203, 16.312], [0.037, 7.826, 12.226], [8.097, 8.526, 13.005], [3.927, 3.258, 13.782], [7.654, 4.404, 13.258], [6.694, 9.914, 15.694], [5.433, 4.821, 17.854], [2.06, 2.793, 15.306], [2.178, 7.189, 16.839], [6.153, 9.864, 11.678], [0.248, 1.716, 16.012], [4.698, 7.061, 16.361], [5.532, 3.319, 15.701], [3.51, 4.509, 16.009], [1.782, 4.833, 17.948], [3.073, 9.674, 13.179], [8.587, -0.175, 17.891], [7.207, 6.256, 16.983], [3.665, 5.517, 13.958], [2.094, 9.351, 15.021], [9.049, 5.644, 18.316], [10.427, 9.97, 16.15], [7.477, 7.946, 15.981]]}, "notes_on_the_results": {"known_limit": "Where our DFT code holds a lanthanide's 4f shell in the core, it uses pslibrary's PAW files with an added f projector. That projector was set by agreement with VASP, so a repeat in VASP isn't wholly independent. "}, "run_times": ["melt and quench of 2 cells with the learned potential PET-MAD, 64 runs (166 atoms): 2,069 to 6,482 s each on 4 vCPUs (AMD EPYC, Intel Xeon).", "r²SCAN relaxation in our DFT code, 128 runs (166 atoms): 449 to 12,205 s each on 16 vCPUs (AMD EPYC, Intel Xeon).", "HSE06 single point in our DFT code, 3 runs (166 atoms): 586 to 864 s each on 16 vCPUs (AMD EPYC, Intel Xeon)."]}